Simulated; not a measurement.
{"formula": "Rb3NpSb2Te6", "space_group": "C2/m", "property": "effective masses", "method": {"name": "r²SCAN+rVV10 without spin–orbit coupling or phonons, as the bare bands' conductivity masses, averaged over each edge's carriers at 300 K", "program": "The DFT code and BoltzTraP2 26.3.1"}, "notes": ["A carrier's mass is the harmonic mean over directions.", "The distance to the next band is the least at one k-point, among the states within 0.1 eV of the edge.", "The masses are averaged over magnetic domains.", "The moments are held in their order, which a real crystal may have lost at 300 K. Another order, even of nearly the same energy, can halve or double a heavy mass.", "Values are capped at 50 mₑ. A heavier mass is only rough, and the interpolation's noise can make it far too light.", "In reality an actinide's 5f bands are much changed by spin–orbit coupling and by correlation, which are left out, so the figures for any edge that is made of them are only a rough guide.", "The remaining notes are on the crystal's structure and ground state.", "A partly filled 5f shell has several states in r²SCAN, and a calculation can end in one that is up to 0.1 eV per atom above the lowest, with another gap and another ranking of the magnetic orders.", "The ground state's moments on neptunium are the spins alone, without the orbital moments that spin–orbit coupling brings. The real moments on neptunium, and their order, may be quite different, or they may vanish.", "With moments on an open 5f shell, the gap in r²SCAN+rVV10 was typically one to two thirds of HSE06's in our tests, both without spin–orbit coupling, which may narrow them.", "With spin–orbit coupling a gap in r²SCAN+rVV10 is usually too narrow, so it needn't be nearer the real one than the gap without.", "r²SCAN+rVV10 can choose the wrong magnetic order, or give one to a crystal that really has none."], "caution": "Some of these results are doubtful; see the notes after them.", "structure": {"cell": {"a": 7.848, "b": 13.593, "c": 8.854, "beta": 107.21}, "sites": [["Rb", "2a", 0, 0, 0], ["Rb", "4g", 0, 0.3356, 0], ["Np", "2d", 0, 0.5, 0.5], ["Sb", "4h", 0, 0.167, 0.5], ["Te", "4i", 0.2266, 0, 0.7013], ["Te", "8j", 0.2378, 0.3298, 0.7023]], "relaxed_in": "r²SCAN+rVV10", "starting_structure": "a calculated one from the Alexandria database"}, "values": {"electron_mass_mₑ": 0.64, "electron_masses_by_direction_mₑ": {"along a": 0.43, "along b": 0.44, "normal to the ab plane": 9.7}, "electron_density_of_states_mass_mₑ": 1.0, "effective_density_of_conduction_states_at_300_K_per_cm3": 2.6e+19, "distance_to_the_next_conduction_band_of_its_spin_eV": 0.13, "hole_mass_mₑ": 43, "hole_masses_by_direction_mₑ": {"normal to the ab plane": 26, "along b": 42, "along a": "over 50"}, "hole_density_of_states_mass_mₑ": 13, "effective_density_of_valence_states_at_300_K_per_cm3": 1.1e+21, "distance_to_the_next_valence_band_of_its_spin_eV": 0.04}, "ground_state": {"method": "r²SCAN+rVV10", "program": "dft", "energy_above_hull_meV_per_atom": 6, "magnetic_order": "antiferromagnetic"}, "notes_on_the_results": {"notes": ["Holes: 26.4 mₑ normal to the ab plane, 42.0 along b and 130 along a, with a harmonic mean of 43.1. Their density-of-states mass, with all bands and valleys, is 12.7 mₑ. At the edge's own wavevector, the next band of its spin lies 0.11 eV lower. Among the states within 0.1 eV of the edge, that vertical distance falls to about 0.04 eV.", "The magnetic cell is twice as large as the crystal's primitive cell. That folds the bands, so the next band can be the same one, brought from another wavevector.", "The remaining notes are on the crystal's structure and ground state.", "The spins lie 7.8 Å or more apart and hardly couple, so they would be paramagnetic at all but the lowest temperatures.", "The ground state's band edges weren't searched for again with spin–orbit coupling, so its gap with that may be too wide."], "on_the_method": {"known_error": "We have no test on magnets or on bands as narrow as its holes', whose masses depend strongly on the functional, and whose real carriers often hop as small polarons."}}, "run_times": {"this_property": ["r²SCAN+rVV10 single point with band energies, 5 runs (24 atoms, 48 k-points, spin-polarised): from 3.5 min (bands at 38 k-points) to 17 min (bands at 320 k-points) on 16 vCPUs (Intel Xeon), summing to 64 min.", "BoltzTraP2, band interpolation and Boltzmann transport (24 atoms, 20 bands, 543 irreducible k-points): 5 s on 4 vCPUs (AMD EPYC).", "Together these used 17 vCPU-hours."]}}